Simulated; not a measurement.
{"formula": "Ba2Au2Al6Ge3", "space_group": "I4mm", "property": "relaxed structure and formation energy", "method": {"name": "r²SCAN", "program": "our DFT code", "known_error": "On alloys and other crystals with few anions or none in our tests, it missed measured formation enthalpies by 0.05 eV per atom and volumes by 1.5% on average. Its competing phases and elements may have used any of our builds. Put on one zero, their energies agreed within 0.13 meV per atom in nine of ten, but about one magnetic run in fifty ended in another state."}, "notes": ["A learned potential took the relaxation's first steps, and DFT finished it. No distortion of lower symmetry was looked for, except any that an order of spins or orbitals brings, so the crystal may be unstable against one.", "The values with spin–orbit coupling rest on a further run, with no atom moved. All the others leave it out. In our tests on six compounds, our DFT code and VASP differed by 0.01 eV per atom on average in the coupling's effect on the formation energy.", "The hull is built from a list of measured and predicted phases of these elements, in the same method. Most of those were relaxed by a learned potential and then loosely by DFT, which in a few left the potential's cell as it was.", "In our tests the cohesive energies of 22 transition metals missed by 0.4 eV per atom on average, and a compound carries its elements' errors in proportion.", "The states at the Fermi level are averaged over about 0.1 eV.", "A label such as Ba1 counts that element's sites, in the structure's order.", "The formation energy is relative to bcc Ba, fcc Au, fcc Al and diamond Ge.", "Our list of phases has no other structure of this formula, so none was compared."], "values": {"formation_energy_eV_per_atom": -0.521, "energy_above_hull_meV_per_atom": 15, "cohesive_energy_eV_per_atom": 3.91, "band_gap_eV": 0.0, "states_at_fermi_level_per_eV_per_atom": 0.22, "unenhanced_sommerfeld_coefficient_mJ_per_K2_per_mol_of_atoms": 0.52, "density_g_per_cm3": 6.08, "volume_Å3_per_atom": 22.04, "magnetic_order": "none", "formation_energy_with_spin_orbit_eV_per_atom": -0.537, "band_gap_with_spin_orbit_eV": 0.0, "states_at_fermi_level_with_spin_orbit_per_eV_per_atom": 0.24, "dimensions_of_bonding": 3, "is_polar": true, "nearest_neighbours_Å": {"Au–Al": 2.58, "Al–Ge": 2.59, "Ba–Ge": 3.34}, "neighbours": {"Ba1": "4 Ge at 3.34 Å, 4 Au at 3.42 Å and 8 Al (4 at 3.59 and 4 at 3.65 Å)", "Ba2": "8 Ge (4 at 3.49 and 4 at 3.66 Å) and 8 Al (4 at 3.87 and 4 at 4.05 Å)", "Au1": "8 Al (4 at 2.59 and 4 at 2.62 Å) [cube]", "Au2": "4 Al at 2.58 Å, 1 Ge at 2.87 Å and 4 Ba at 3.42 Å", "Al1": "4 Au (2 at 2.58 and 2 at 2.62 Å), 5 Al (1 at 2.90 and 4 at 3.06 Å) and 2 Ba at 3.65 Å", "Al2": "2 Au at 2.59 Å, 2 Ge at 2.64 Å, 5 Al (1 at 2.90 and 4 at 3.06 Å) and 2 Ba at 3.87 Å", "Al3": "4 Ge (2 at 2.59 and 2 at 2.64 Å), 4 Al at 3.06 Å and 4 Ba (2 at 3.59 and 2 at 4.05 Å)", "Ge1": "4 Al at 2.64 Å, 1 Au at 2.87 Å and 4 Ba at 3.34 Å", "Ge2": "4 Al at 2.64 Å and 4 Ba at 3.49 Å", "Ge3": "4 Al at 2.59 Å and 4 Ba at 3.66 Å [1 more Ba at 4.28 Å]"}, "shortest_distances_of_other_pairs_Å": {"Ge–Ge": 3.69}, "lowest_mixture_of_other_formulas": [{"formula": "BaAl2Ge2", "space_group": "Pnma", "share_of_atoms": 0.385, "formation_energy_eV_per_atom": -0.495, "structure_is_from": "the Materials Project"}, {"formula": "BaAuAl2Ge", "space_group": "I4mm", "share_of_atoms": 0.385, "formation_energy_eV_per_atom": -0.609, "structure_is_from": "OQMD"}, {"formula": "AuAl2", "space_group": "Fm-3m", "share_of_atoms": 0.231, "formation_energy_eV_per_atom": -0.483, "structure_is_from": "the Materials Project"}], "energy_above_that_mixture_meV_per_atom": 15}, "structure": {"cell": {"a": 4.325, "c": 30.632}, "sites": [["Ba", "2a", 0, 0, 0], ["Ba", "2a", 0, 0, 0.2949], ["Au", "2a", 0, 0, 0.1438], ["Au", "2a", 0, 0, 0.5497], ["Al", "4b", 0, 0.5, 0.0958], ["Al", "4b", 0, 0.5, 0.1903], ["Al", "4b", 0, 0.5, 0.4067], ["Ge", "2a", 0, 0, 0.456], ["Ge", "2a", 0, 0, 0.7398], ["Ge", "2a", 0, 0, 0.8603]], "relaxed_in": "r²SCAN", "before_relaxation": {"source": "a calculated one, made by putting other elements into a structure from the Materials Project or the Crystallography Open Database and relaxing it with the learned potential PET-OMat", "space_group": "I4mm", "cell": {"a": 4.363, "c": 30.607}, "sites": [["Ba", "2a", 0, 0, 0], ["Ba", "2a", 0, 0, 0.2975], ["Au", "2a", 0, 0, 0.1449], ["Au", "2a", 0, 0, 0.5505], ["Al", "4b", 0, 0.5, 0.0964], ["Al", "4b", 0, 0.5, 0.192], ["Al", "4b", 0, 0.5, 0.4053], ["Ge", "2a", 0, 0, 0.456], ["Ge", "2a", 0, 0, 0.7417], ["Ge", "2a", 0, 0, 0.8579]]}}, "notes_on_the_results": {"notes": ["No moments survive from a start with parallel spins."]}, "run_times": {"relaxation_and_ground_state": ["The learned potential PET-MAD, first guess at the structure, which DFT may not use (13 atoms): 16 s on 4 vCPUs (AMD EPYC).", "Our DFT code, r²SCAN single point, 4 runs (13 atoms): from 13 s (128 k-points, light settings) to 26 s (128 k-points, spin-polarised, light settings) on 4 vCPUs (AMD EPYC), summing to 77 s.", "Our DFT code, r²SCAN relaxation, 2 runs (13 atoms): 13 s (144 k-points, 6 steps) and 23 s (324 k-points, 5 steps) on 16 vCPUs (AMD EPYC).", "Our DFT code, r²SCAN single point with band energies (13 atoms, 243 k-points, bands at 91 k-points): 18 s on 16 vCPUs (AMD EPYC).", "Our DFT code, r²SCAN single point with density of states (13 atoms, 81 k-points, 648-point k-mesh for the density of states): 18 s on 16 vCPUs (AMD EPYC).", "Our DFT code, r²SCAN+SOC single point with density of states (13 atoms, 81 k-points, 648-point k-mesh for the density of states): 36 s on 16 vCPUs (AMD EPYC).", "Together these used 35 vCPU-minutes."]}}